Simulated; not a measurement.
{"molecule": "ZrCl3(NHtBu)", "what": "How (tert-butylamido)trichlorozirconium ionises, takes up an electron and breaks into ions, in the gas", "formula": "C4H10Cl3NZr", "ligands": {"NHtBu": "tert-butylamido"}, "about": "Each species is calculated as one molecule in vacuum, in its lowest form found. Molecules are chosen to fill series, and some have never been made.", "series": ["The ions of MCl3(NHtBu), in the gas", "The ions of ZrCl3X, in the gas", "Ions by the loss of Cl from MCl3(NHtBu), in the gas", "Ions by the loss of Cl from ZrCl3X, in the gas", "Ions by the loss of NHtBu from MCl3(NHtBu), in the gas", "Ions by the loss of X from ZrCl3X, in the gas"], "method": {"program": "PySCF 2.15.1, with density fitting. Our own code converges most of its orbitals, by direct minimisation, moves the atoms, and does some of its sums in a faster order.", "structures": "Relaxed in ωB97X-D3(BJ) and def2-TZVP (def2-SVP on C and H past 12 atoms), with core potentials beyond Kr, and with diffuse s and p functions for an anion. Differences of its forces gave the harmonic vibrations. Hirshfeld's charges and spins rest on spherical, spin-restricted Hartree–Fock atoms in their ground configurations, with fractional fillings.", "search": "A neutral's shapes, conformers and spins were searched with the learned potential OrbMol-v2, and then with DFT. Each ion was relaxed in its likely spins, first in def2-SVP, from the neutral's structure, from forms that the potential proposed and, with up to 8 atoms, from stretched and bent ones. It's the lowest form that any start reached, even if its bonds changed. Other isomers weren't searched for, and may lie lower.", "energies": "Differences of single points on those structures, with all electrons and scalar relativity (X2C), in x2c-TZVPPall with diffuse s, p and d functions (on H, x2c-TZVPall with a diffuse s). Each electronic state is the lowest found in ωB97X-D3(BJ), and the other methods start from it. Open shells are unrestricted, and so is a singlet where that was found to lower it. The main method is ωB97M-V, whose VV10 term is added after convergence, and B2GP-PLYP is a double hybrid. Each species has the spin that is lowest in ωB97M-V, unless all three other functionals put another lower. PBE0, and r²SCAN more so, tend to spread a hole or an extra electron too widely, which makes such ions too stable. An anion counts only if it holds its electron, in ωB97M-V and at its own structure, since the energy of one that doesn't depends on the basis.", "shared_terms": "Every method's value includes the same spin–orbit shift, from two-component X2C with Boettger's screening, in a split-valence basis, with 30% exact and 70% non-collinear Slater exchange, whose spin part is scaled where a transition metal's spin would otherwise change. In tests that scaling itself lowered a state by up to 0.14 eV (2% of an ionisation energy), and which states had it isn't recorded. The shift can also miss much of a degenerate level's lowering, which matters most in small radicals of heavy metals. Adiabatic values and thresholds are for 0 K, with the same unscaled zero-point energies. Vertical ones have none. An affinity is positive where the anion lies below the neutral.", "neutrals_whose_search_was_refined_in_PBE0-D3(BJ)_in_dft": ["ZrCl3(NHtBu)", "ZrCl3", "NHtBu"]}, "checks_against_measurements": ["On 24 measured vertical ionisation energies of transition metals' compounds (d⁰ and d¹⁰ halides and oxides, metallocenes and two carbonyls), ωB97M-V is off by a mean of 0.22 eV (2.3%), which passes the limit of 5% that was set beforehand, as do its trends. It had no case like this one, so this counts as unchecked.", "On 23 measured adiabatic ionisation energies of transition metals' compounds (small oxides, carbonyls, Cp compounds and three monofluorides), ωB97M-V is off by a mean of 0.22 eV (2.9%), which passes the limit of 5% that was set beforehand, as do its trends. It had no case like this one, so this counts as unchecked.", "On 36 measured adiabatic electron affinities of transition metals' compounds (mostly oxides and carbonyls, with only two halides), ωB97M-V is off by a mean of 0.20 eV (9.8%), which passes the limit of 12% that was set beforehand, as do its trends. It had no case like this one, so this counts as unchecked.", "On 14 measured vertical detachment energies (two thirds of them of metal halides' closed-shell anions), ωB97M-V is off by a mean of 0.13 eV (2.7%), but that is too few to judge. It gave no value for 1 more. Its mean signed error is -2.0%, and its largest is 0.22 eV. Its differences between related molecules are 17% off, and 5 of the 5 that are clearly not zero have the right sign. The other methods' mean errors are PBE0-D3(BJ) 11.1% on 14, r²SCAN-D4 15.0% on 14, B2GP-PLYP-D3(BJ) 5.4% on 14, CCSD(T) 1.2% on 14.", "On 16 measured thresholds of dissociative ionisation (of halomethanes, three hydrides and three carbonyls), ωB97M-V is off by a mean of 0.25 eV (2.1%), which passes the limit of 3% that was set beforehand, as do its trends. It had no case like this one, so this counts as unchecked.", "Vertical affinities and the other thresholds have no check of their own."], "check_of_the_search": "120 of these molecules, of up to 25 atoms, were drawn at random and calculated again from other starts, with twice the search. Of 63 main-group ones, 59 kept their ionisation energies and adiabatic affinity within 0.05 eV (about 0.5% of an ionisation energy), and in 1 a value changed by over 0.2 eV or only one search found the ion. Of 57 with a transition metal, 54 kept their ionisation energies and adiabatic affinity within 0.05 eV (about 0.5% of an ionisation energy), and in none a value changed by over 0.2 eV or only one search found the ion.", "check_in_a_second_code": "Psi4 1.11 repeated ωB97M-V's single points for 56 small molecules drawn at random, from its own first guess and with no search for the electronic state. Of 99 adiabatic ionisation energies and affinities, 88 agree within 0.02 eV (about 0.2% of an ionisation energy, or 1% of an affinity), and 9 differ by over 0.1 eV. In 8 of those Psi4's total energies are the higher, as they would be if it stopped in a higher state. The median difference is 0.3 meV. ", "doubts": ["Some of these results are doubtful; see the notes after them."], "ionisation": {"vertical_ionisation_energy": {"eV": {"ωB97M-V": 9.41, "PBE0-D3(BJ)": 9.18, "r²SCAN-D4": 9.04, "B2GP-PLYP-D3(BJ)": 9.42}, "agreement": "They agree on its sign, and span 0.38 eV (4% of ωB97M-V's).", "of_which_eV": {"spin–orbit": 0.0}}, "adiabatic_ionisation_energy": {"eV": {"ωB97M-V": 8.77, "PBE0-D3(BJ)": 8.61, "r²SCAN-D4": 8.52, "B2GP-PLYP-D3(BJ)": 8.79}, "agreement": "They agree on its sign, and span 0.27 eV (3% of ωB97M-V's).", "of_which_eV": {"zero-point": -0.03, "spin–orbit": 0.0}}, "the_ion's_relaxation_from_the_neutral's_structure_in_ωB97M-V_eV": -0.62, "the_orbital_that_is_emptied_in_ωB97M-V": {"percent_on": {"N 2p": 66, "C 2p": 12, "Zr 4d": 9, "Cl 3p": 8}, "rms_radius_Å": 1.8, "without_that_electron_it_is_a": "doublet"}}, "attachment": {"vertical_electron_affinity": {"eV": {"ωB97M-V": 0.58, "PBE0-D3(BJ)": 0.56, "r²SCAN-D4": 0.49, "B2GP-PLYP-D3(BJ)": 0.41}, "agreement": "They agree on its sign, and span 0.17 eV (29% of ωB97M-V's).", "of_which_eV": {"spin–orbit": 0.0}}, "adiabatic_electron_affinity": {"eV": {"ωB97M-V": 1.08, "PBE0-D3(BJ)": 0.99, "r²SCAN-D4": 0.94, "B2GP-PLYP-D3(BJ)": 0.91}, "agreement": "They agree on its sign, and span 0.17 eV (16% of ωB97M-V's).", "of_which_eV": {"zero-point": 0.04, "spin–orbit": 0.0}}, "anion's_vertical_detachment_energy": {"eV": {"ωB97M-V": 1.6, "PBE0-D3(BJ)": 1.53, "r²SCAN-D4": 1.42, "B2GP-PLYP-D3(BJ)": 1.42}, "agreement": "They agree on its sign, and span 0.18 eV (11% of ωB97M-V's).", "of_which_eV": {"spin–orbit": 0.0}}, "the_ion's_relaxation_from_the_neutral's_structure_in_ωB97M-V_eV": -0.46, "the_extra_electron's_orbital_in_the_relaxed_anion_in_ωB97M-V": {"percent_on": {"Zr 4d": 76, "Cl 3p": 10, "Zr 5s": 4, "beyond the free atoms' filled and partly filled shells": 7}, "rms_radius_Å": 1.6, "without_that_electron_it_is_a": "singlet"}}, "breaking": {"a_threshold_is": "The least energy that an electron has to bring, for two parts at rest in their lowest forms. An ion can appear later than that, since no barrier or rate of breaking is calculated, and attachment happens only at the molecule's resonances, which aren't calculated either. A negative threshold means that the step gives out energy. To break a bond into neutrals or an ion pair, an electron usually has to excite the molecule first, which can take several eV more than the energy given. Only the breaks that are listed were calculated, and another, such as one within a ligand or the loss of H2 or HX, may need less.", "breaks": [{"parts": [{"species": "ZrCl2(NHtBu)", "name": "(tert-butylamido)dichlorozirconium", "spins": {"ZrCl2(NHtBu)": "doublet", "ZrCl2(NHtBu)⁺": "singlet", "ZrCl2(NHtBu)⁻": "singlet"}, "in_ωB97M-V_eV": {"adiabatic ionisation energy, to ZrCl2(NHtBu)⁺ (rearranged)": 6.59, "adiabatic electron affinity": 0.86}, "notes": ["ZrCl2(NHtBu)⁺ has 1 new Zr–C contact at a bonding distance (2.46 Å) and 1 new Zr–H contact at a bonding distance (2.36 Å).", "In the search's def2-SVP, the lowest form with the neutral's bonds is a singlet 0.3 eV higher, which may not be a minimum."]}, {"species": "Cl", "name": "chlorine atom", "spins": {"Cl": "doublet", "Cl⁺": "triplet", "Cl⁻": "singlet"}, "in_ωB97M-V_eV": {"adiabatic ionisation energy": 12.99, "adiabatic electron affinity": 3.59}}], "thresholds": [{"bond dissociation energy at 0 K": "ZrCl3(NHtBu) → ZrCl2(NHtBu) + Cl", "eV": {"ωB97M-V": 5.01, "PBE0-D3(BJ)": 4.98, "r²SCAN-D4": 5.02, "B2GP-PLYP-D3(BJ)": 5.08}, "agreement": "They agree on its sign, and span 0.10 eV (2% of ωB97M-V's).", "of_which_eV": {"zero-point": -0.05, "spin–orbit": -0.04}}, {"dissociative ionisation": "e⁻ + ZrCl3(NHtBu) → ZrCl2(NHtBu)⁺ (rearranged) + Cl + 2 e⁻", "eV": {"ωB97M-V": 11.61, "PBE0-D3(BJ)": 11.52, "r²SCAN-D4": 11.58, "B2GP-PLYP-D3(BJ)": 11.6}, "agreement": "They agree on its sign, and span 0.09 eV (1% of ωB97M-V's).", "of_which_eV": {"zero-point": -0.04, "spin–orbit": -0.04}, "dissociation_energy_of_ZrCl3(NHtBu)⁺_into_these_in_ωB97M-V_eV": 2.84}, {"dissociative ionisation": "e⁻ + ZrCl3(NHtBu) → ZrCl2(NHtBu) + Cl⁺ + 2 e⁻", "eV": {"ωB97M-V": 18.0, "PBE0-D3(BJ)": 17.96, "r²SCAN-D4": 18.05, "B2GP-PLYP-D3(BJ)": 17.97}, "agreement": "They agree on its sign, and span 0.09 eV (0% of ωB97M-V's).", "of_which_eV": {"zero-point": -0.05, "spin–orbit": -0.01}, "dissociation_energy_of_ZrCl3(NHtBu)⁺_into_these_in_ωB97M-V_eV": 9.23}, {"dissociative attachment": "e⁻ + ZrCl3(NHtBu) → ZrCl2(NHtBu)⁻ + Cl", "eV": {"ωB97M-V": 4.16, "PBE0-D3(BJ)": 4.29, "r²SCAN-D4": 4.38, "B2GP-PLYP-D3(BJ)": 4.26}, "agreement": "They agree on its sign, and span 0.22 eV (5% of ωB97M-V's).", "of_which_eV": {"zero-point": -0.08, "spin–orbit": -0.04}, "dissociation_energy_of_ZrCl3(NHtBu)⁻_into_these_in_ωB97M-V_eV": 5.24}, {"dissociative attachment": "e⁻ + ZrCl3(NHtBu) → ZrCl2(NHtBu) + Cl⁻", "eV": {"ωB97M-V": 1.43, "PBE0-D3(BJ)": 1.46, "r²SCAN-D4": 1.45, "B2GP-PLYP-D3(BJ)": 1.57}, "agreement": "They agree on its sign, and span 0.14 eV (10% of ωB97M-V's).", "of_which_eV": {"zero-point": -0.05, "spin–orbit": 0.0}, "dissociation_energy_of_ZrCl3(NHtBu)⁻_into_these_in_ωB97M-V_eV": 2.51}, {"ion pair": "e⁻ + ZrCl3(NHtBu) → ZrCl2(NHtBu)⁺ (rearranged) + Cl⁻ + e⁻", "eV": {"ωB97M-V": 8.02, "PBE0-D3(BJ)": 8.0, "r²SCAN-D4": 8.01, "B2GP-PLYP-D3(BJ)": 8.1}, "agreement": "They agree on its sign, and span 0.10 eV (1% of ωB97M-V's).", "of_which_eV": {"zero-point": -0.04, "spin–orbit": 0.0}}]}, {"parts": [{"species": "ZrCl3", "name": "zirconium trichloride", "spins": {"ZrCl3": "doublet", "ZrCl3⁺": "singlet", "ZrCl3⁻": "singlet"}, "in_ωB97M-V_eV": {"adiabatic ionisation energy": 7.89, "adiabatic electron affinity": 1.42}}, {"species": "NHtBu", "name": "tert-butylaminyl radical", "spins": {"NHtBu": "doublet", "NHtBu⁺": "singlet", "NHtBu⁻": "singlet"}, "in_ωB97M-V_eV": {"adiabatic ionisation energy, to NHtBu⁺ (rearranged)": 4.91, "adiabatic electron affinity": 0.74}, "notes": ["NHtBu⁺ has 1 stretched or broken C–C bond (2.46 Å) and 1 new C–N contact at a bonding distance (1.47 Å).", "In the search's def2-SVP, the lowest form with the neutral's bonds is a triplet 4.4 eV higher, which may not be a minimum."]}], "thresholds": [{"bond dissociation energy at 0 K": "ZrCl3(NHtBu) → ZrCl3 + NHtBu", "eV": {"ωB97M-V": 4.15, "PBE0-D3(BJ)": 4.08, "r²SCAN-D4": 4.0, "B2GP-PLYP-D3(BJ)": 4.3}, "agreement": "They agree on its sign, and span 0.30 eV (7% of ωB97M-V's).", "of_which_eV": {"zero-point": -0.11, "spin–orbit": 0.0}}, {"dissociative ionisation": "e⁻ + ZrCl3(NHtBu) → ZrCl3⁺ + NHtBu + 2 e⁻", "eV": {"ωB97M-V": 12.04, "PBE0-D3(BJ)": 11.9, "r²SCAN-D4": 11.77, "B2GP-PLYP-D3(BJ)": 12.13}, "agreement": "They agree on its sign, and span 0.36 eV (3% of ωB97M-V's).", "of_which_eV": {"zero-point": -0.09, "spin–orbit": 0.0}, "dissociation_energy_of_ZrCl3(NHtBu)⁺_into_these_in_ωB97M-V_eV": 3.27}, {"dissociative ionisation": "e⁻ + ZrCl3(NHtBu) → ZrCl3 + NHtBu⁺ (rearranged) + 2 e⁻", "eV": {"ωB97M-V": 9.06, "PBE0-D3(BJ)": 9.03, "r²SCAN-D4": 9.04, "B2GP-PLYP-D3(BJ)": 9.22}, "agreement": "They agree on its sign, and span 0.19 eV (2% of ωB97M-V's).", "of_which_eV": {"zero-point": 0.0, "spin–orbit": 0.0}, "dissociation_energy_of_ZrCl3(NHtBu)⁺_into_these_in_ωB97M-V_eV": 0.29}, {"dissociative attachment": "e⁻ + ZrCl3(NHtBu) → ZrCl3⁻ + NHtBu", "eV": {"ωB97M-V": 2.73, "PBE0-D3(BJ)": 2.79, "r²SCAN-D4": 2.72, "B2GP-PLYP-D3(BJ)": 3.0}, "agreement": "They agree on its sign, and span 0.28 eV (10% of ωB97M-V's).", "of_which_eV": {"zero-point": -0.13, "spin–orbit": 0.0}, "dissociation_energy_of_ZrCl3(NHtBu)⁻_into_these_in_ωB97M-V_eV": 3.81}, {"dissociative attachment": "e⁻ + ZrCl3(NHtBu) → ZrCl3 + NHtBu⁻", "eV": {"ωB97M-V": 3.41, "PBE0-D3(BJ)": 3.47, "r²SCAN-D4": 3.37, "B2GP-PLYP-D3(BJ)": 3.58}, "agreement": "They agree on its sign, and span 0.21 eV (6% of ωB97M-V's).", "of_which_eV": {"zero-point": -0.16, "spin–orbit": 0.0}, "dissociation_energy_of_ZrCl3(NHtBu)⁻_into_these_in_ωB97M-V_eV": 4.5}, {"ion pair": "e⁻ + ZrCl3(NHtBu) → ZrCl3⁻ + NHtBu⁺ (rearranged) + e⁻", "eV": {"ωB97M-V": 7.64, "PBE0-D3(BJ)": 7.74, "r²SCAN-D4": 7.76, "B2GP-PLYP-D3(BJ)": 7.92}, "agreement": "They agree on its sign, and span 0.28 eV (4% of ωB97M-V's).", "of_which_eV": {"zero-point": -0.02, "spin–orbit": 0.0}}]}], "notes": ["In ωB97M-V the lowest dissociative ionisation here is e⁻ + ZrCl3(NHtBu) → ZrCl3 + NHtBu⁺ (rearranged) + 2 e⁻, at 9.06 eV. It's the lowest in the other methods too.", "Of the thresholds given, the lowest whose ion keeps its own bonds is e⁻ + ZrCl3(NHtBu) → ZrCl3⁺ + NHtBu + 2 e⁻, at 12.04 eV.", "In ωB97M-V the lowest dissociative attachment here is e⁻ + ZrCl3(NHtBu) → ZrCl2(NHtBu) + Cl⁻, at 1.43 eV. It's the lowest in the other methods too."]}, "structures": [{"species": "ZrCl3(NHtBu)", "spin": "singlet", "in_ωB97X-D3(BJ)": {"parts": [{"part": "Zr", "count": 1, "Hirshfeld_charge_e": 0.63}, {"part": "Cl", "count": 2, "distances_Å": {"Zr–Cl": 2.35}, "Hirshfeld_charge_e": -0.21}, {"part": "Cl", "count": 1, "distances_Å": {"Zr–Cl": 2.332}, "Hirshfeld_charge_e": -0.19}, {"part": "NHtBu", "count": 1, "distances_Å": {"Zr–N": 1.98}, "Hirshfeld_charge_e": -0.03}], "angles_degrees": {"Cl–Zr–Cl": [110, 111], "Cl–Zr–N": [104, 110]}, "zero_point_energy_eV": 3.871, "atoms_Å": "Zr 0.000 0.000 0.000; Cl -0.958 0.498 -2.087; Cl -1.017 1.272 1.695; Cl 2.303 0.368 -0.038; C -1.397 -3.384 1.938; C -1.386 -2.767 0.534; C -1.377 -3.862 -0.539; C -2.606 -1.859 0.349; N -0.178 -1.935 0.384; H -0.510 -4.020 2.092; H -2.293 -4.009 2.084; H -1.392 -2.594 2.705; H -0.488 -4.505 -0.433; H -2.271 -4.501 -0.454; H -1.361 -3.414 -1.545; H -2.629 -1.063 1.112; H -3.538 -2.435 0.449; H -2.611 -1.400 -0.654; H 0.671 -2.481 0.501"}}, {"species": "ZrCl3(NHtBu)⁺", "spin": "doublet", "⟨S²⟩_in_ωB97M-V": 0.75, "starts_relaxed": {"by the learned potential": 24, "by DFT": 3}, "in_ωB97X-D3(BJ)": {"parts": [{"part": "Zr", "count": 1, "Hirshfeld_charge_e": 0.73, "Hirshfeld_spin": 0.04}, {"part": "Cl", "count": 2, "distances_Å": {"Zr–Cl": 2.278}, "Hirshfeld_charge_e": -0.08, "Hirshfeld_spin": 0.0}, {"part": "Cl", "count": 1, "distances_Å": {"Zr–Cl": 2.289}, "Hirshfeld_charge_e": -0.09, "Hirshfeld_spin": 0.01}, {"part": "NHtBu", "count": 1, "distances_Å": {"Zr–N": 2.219}, "Hirshfeld_charge_e": 0.54, "Hirshfeld_spin": 0.93}], "angles_degrees": {"Cl–Zr–Cl": [112, 115], "Cl–Zr–N": [100, 107, 110]}, "zero_point_energy_eV": 3.845, "atoms_Å": "Zr 0.000 0.000 0.000; Cl -0.219 2.085 0.893; Cl 2.084 -0.318 -0.884; Cl -0.688 -1.619 1.464; C -0.787 -2.078 -2.376; C -1.879 -1.010 -2.458; C -2.116 -0.520 -3.897; C -3.218 -1.536 -1.845; N -1.517 0.101 -1.616; H 0.157 -1.719 -2.813; H -1.090 -2.977 -2.932; H -0.616 -2.410 -1.335; H -2.432 -1.372 -4.516; H -2.909 0.243 -3.936; H -1.193 -0.104 -4.326; H -3.541 -2.385 -2.467; H -4.001 -0.765 -1.869; H -3.076 -1.885 -0.813; H -2.094 0.928 -1.793"}}, {"species": "ZrCl3(NHtBu)⁻", "spin": "doublet", "⟨S²⟩_in_ωB97M-V": 0.75, "starts_relaxed": {"by the learned potential": 24, "by DFT": 3}, "in_ωB97X-D3(BJ)": {"parts": [{"part": "Zr", "count": 1, "Hirshfeld_charge_e": 0.38, "Hirshfeld_spin": 0.82}, {"part": "Cl", "count": 2, "distances_Å": {"Zr–Cl": 2.467}, "Hirshfeld_charge_e": -0.36, "Hirshfeld_spin": 0.04}, {"part": "Cl", "count": 1, "distances_Å": {"Zr–Cl": 2.445}, "Hirshfeld_charge_e": -0.36, "Hirshfeld_spin": 0.05}, {"part": "NHtBu", "count": 1, "distances_Å": {"Zr–N": 2.06}, "Hirshfeld_charge_e": -0.29, "Hirshfeld_spin": 0.06}], "angles_degrees": {"Cl–Zr–Cl": [102, 130], "Cl–Zr–N": [103, 104, 118]}, "zero_point_energy_eV": 3.829, "atoms_Å": "Zr 0.000 0.000 0.000; Cl -0.787 0.133 -2.334; Cl -0.879 1.081 2.034; Cl 2.230 0.989 -0.174; C -1.453 -3.441 1.938; C -1.372 -2.795 0.545; C -1.421 -3.884 -0.542; C -2.556 -1.836 0.359; N -0.145 -2.011 0.422; H -0.597 -4.120 2.098; H -2.381 -4.027 2.066; H -1.417 -2.660 2.714; H -0.562 -4.569 -0.437; H -2.346 -4.484 -0.481; H -1.363 -3.416 -1.537; H -2.544 -1.050 1.131; H -3.519 -2.369 0.434; H -2.517 -1.360 -0.635; H 0.670 -2.601 0.551"}}], "notes_on_the_results": {"doubts": ["The methods disagree on the spin of ZrCl3⁻: the triplet is lower in PBE0-D3(BJ), by up to 0.02 eV. The relaxed ZrCl3⁻ is taken as the singlet in every method.", "In the reference determinant of B2GP-PLYP-D3(BJ), ZrCl3⁻ is a mixture of spins (⟨S²⟩ is 0.62, against 0.00 for a pure singlet), which makes B2GP-PLYP-D3(BJ) less sure."]}, "run_times": ["ωB97X-D3(BJ) relaxations of a neutral species, with its vibrations, and its single points in four functionals and with spin–orbit coupling, and its ions at that structure, its Hartree–Fock orbitals and its dipole in small fields, in PySCF (19 atoms): 1,021 s on 16 vCPUs (AMD EPYC).", "search over the ions' shapes, conformers and spins, with the learned potential OrbMol-v2, 4 runs (4 to 19 atoms): 20 to 133 s each on 4 vCPUs (AMD EPYC, Intel Xeon).", "ωB97X-D3(BJ) relaxations of a cation, with its vibrations, and its single points in four functionals and with spin–orbit coupling, in PySCF (19 atoms): 1,359 s on 16 vCPUs (AMD EPYC).", "ωB97X-D3(BJ) relaxations of an anion, with its vibrations, and its single points in four functionals and with spin–orbit coupling, in PySCF (19 atoms): 2,256 s on 16 vCPUs (AMD EPYC).", "search over shapes, conformers and spins, with the learned potential OrbMol-v2 (18 atoms): 57 s on 4 vCPUs (AMD EPYC).", "ωB97X-D3(BJ) relaxations of a neutral species, with its vibrations, and its single points in four functionals and with spin–orbit coupling, and its ions at that structure, its Hartree–Fock orbitals and its dipole in small fields, in PySCF (18 atoms): 1,771 s on 8 vCPUs (AMD EPYC).", "ωB97X-D3(BJ) relaxations of a cation, with its vibrations, and its single points in four functionals and with spin–orbit coupling, in PySCF (18 atoms): 1,745 s on 8 vCPUs (Intel Xeon).", "ωB97X-D3(BJ) relaxations of an anion, with its vibrations, and its single points in four functionals and with spin–orbit coupling, in PySCF (18 atoms): 2,252 s on 8 vCPUs (AMD EPYC).", "ωB97X-D3(BJ) relaxations of a neutral species, with its vibrations, and its single points in four functionals and with spin–orbit coupling, and its ions at that structure, its Hartree–Fock orbitals and its dipole in small fields, in PySCF, 3 runs (1 to 15 atoms): 20 to 925 s each on 4 vCPUs (AMD EPYC).", "ωB97X-D3(BJ) relaxations of a cation, with its vibrations, and its single points in four functionals and with spin–orbit coupling, in PySCF, 3 runs (1 to 15 atoms): 14 to 662 s each on 4 vCPUs (AMD EPYC).", "ωB97X-D3(BJ) relaxations of an anion, with its vibrations, and its single points in four functionals and with spin–orbit coupling, in PySCF, 3 runs (1 to 15 atoms): 13 to 1,141 s each on 4 vCPUs (AMD EPYC)."]}